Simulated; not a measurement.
{"formula": "YbCuW2O8", "space_group": "P2/c", "property": "magnetic ground state among collinear orders", "method": {"name": "r²SCAN", "program": "dft", "known_error": "On compounds of Ce, Yb and the actinides in our tests, it told rightly whether a magnet has a net moment or is an antiferromagnet in 29 of 41, and gave moments to 30 of 43 that have no magnetic order."}, "notes": ["The moments are spins alone, and a site's is that within a sphere whose radius is about 0.4 of its atom's shortest bond.", "The values with spin–orbit coupling rest on a further run, with no atom moved and the spins started along c. All the others leave it out.", "r²SCAN binds trivalent Yb too weakly, by about 0.6 eV for each Yb atom beyond its usual error, and divalent YbCl₂ by 0.4, in our tests against measurement. It also puts Yb's filled 4f levels too high, which narrows the gap of a compound of divalent Yb or closes it.", "r²SCAN can give a metal moments that are too large, or that the real one lacks, and can choose the wrong order."], "caution": "Some of these results are doubtful; see the notes after them.", "values": {"magnetic_order": "ferromagnetic", "kind_of_order_is_decided_in_this_method": false, "net_moment_μB_per_formula_unit": 1.0, "magnetisation_T": 0.08, "site_moments_μB": {"Yb": 0.68, "Cu": 0.27}, "spin_polarisation_at_fermi_level_percent": -100, "whole_band_gap_of_the_insulating_spin_eV": 2.08, "with_spin_orbit": {"sizes_of_spin_moments_μB": {"Yb": 0.59, "Cu": 0.25}, "net_spin_moment_μB_per_formula_unit": 0.89}, "without_it_on_the_same_k_points": {"sizes_of_spin_moments_μB": {"Yb": 0.68, "Cu": 0.27}, "net_spin_moment_μB_per_formula_unit": 1.0}, "list_of_orders": [{"order": "spins opposed in none of the Cu–Cu pairs at 4.97 Å, none at 5.91 Å and half at 6.02 Å", "energy_meV_per_magnetic_atom": -1.8}, {"order": "spins opposed in all of the Cu–Cu pairs at 4.97 Å, all at 5.91 Å and none at 6.02 Å", "energy_meV_per_magnetic_atom": -1.1}, {"order": "parallel spins", "energy_meV_per_magnetic_atom": 0}, {"order": "spins opposed in all of the Cu–Cu pairs at 4.97 Å, none at 5.91 Å and none at 6.02 Å", "energy_meV_per_magnetic_atom": 2.1}, {"order": "Cu opposed to Yb", "energy_meV_per_magnetic_atom": 17.5}]}, "structure": {"cell": {"a": 4.956, "b": 5.938, "c": 10.873, "beta": 114.53}, "sites": [["Yb", "2e", 0, 0.1738, 0.25], ["Cu", "2f", 0.5, 0.7785, 0.25], ["W", "4g", 0.2391, 0.3246, 0.9868], ["O", "4g", 0.1567, 0.4103, 0.61], ["O", "4g", 0.2169, 0.1326, 0.1084], ["O", "4g", 0.2767, 0.1421, 0.8623], ["O", "4g", 0.345, 0.3898, 0.4033]], "relaxed_in": "r²SCAN", "starting_structure": "a measured one from the Crystallography Open Database"}, "ground_state": {"method": "r²SCAN", "program": "dft", "energy_above_hull_meV_per_atom": 0}, "notes_on_the_results": {"notes": ["By their coarse meshes of k-points, the list's energies can be several meV off.", "The polarisation is averaged over about 0.1 eV, and is negative since it favours the minority spin.", "The magnetic order is undecided, since the lowest states are too close to rank with confidence. One of them has opposed spins and no net moment, and the values are for another.", "No state is clearly lower than this one, of those found from 17 collinear starts. The list's distances and energies, per Yb, are from rougher runs with fewer k-points, on the structure relaxed from parallel spins. With the two compared states relaxed and with the full k-points, the best other state lies 0.7 meV per Yb lower. That is so slight that parallel spins are shown by convention. The list leaves out further states, from +8.6 up.", "The ground state's Fermi level lies about 0.2 eV below a gap of about 1.3 eV, with 2 holes between them for every 24 atoms. It is a half-metal, with its gap in the majority spin.", "With an open 4f shell on Yb, the crystal may really have a gap: in our tests r²SCAN left none in NaYbS₂, to which HSE06 gave 2.2 eV."]}}